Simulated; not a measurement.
{"formula": "CaHfZn", "space_group": "P4/nmm", "property": "plasma frequency and Fermi velocity", "method": {"name": "r²SCAN", "program": "The DFT code and BoltzTraP2 26.3.1", "known_error": "In our tests on 28 metals, its plasma frequencies missed the measured ones by 13% in the median and were mostly too high, most of all in the magnets Fe and FeSn, at 1.7 and 2.6 times the measured."}, "notes": ["BoltzTraP2 interpolated the bands from 360 irreducible k-points. The sums over the Fermi surface are at 300 K, without spin–orbit coupling. The plasma frequency is Drude's, unscreened. All electrons are taken to have one mean free path λ, which isn't calculated. Correlations that make electrons heavier are left out.", "These are the figures of the magnetic order that is given, and can change much with that order."], "caution": "The crystal's structure or ground state is in some doubt; see the notes after the results.", "structure": {"origin_choice": 2, "cell": {"a": 3.461, "c": 12.051}, "sites": [["Ca", "2c", 0.25, 0.25, 0.1345], ["Hf", "2c", 0.25, 0.25, 0.4213], ["Zn", "2c", 0.25, 0.25, 0.6982]], "relaxed_in": "r²SCAN", "starting_structure": "a calculated one from the Open Quantum Materials Database"}, "values": {"plasma_frequency_eV": 3.26, "rms_fermi_velocity_1e5_m_per_s": 3.84, "resistivity_times_mean_free_path_1e-16_ohm_m2": 19.4, "lowest_plasma_frequency_eV": 1.11, "highest_plasma_frequency_eV": 3.92, "resistivity_times_mean_free_path_along_best_axis_1e-16_ohm_m2": 13.6, "resistivity_times_mean_free_path_along_worst_axis_1e-16_ohm_m2": 137}, "ground_state": {"method": "r²SCAN", "program": "dft", "energy_above_hull_meV_per_atom": null, "magnetic_order": "antiferromagnetic"}, "notes_on_the_results": {"notes": ["The plasma frequency is 3.92 eV in the ab plane and 1.11 along c, with a root mean square of 3.26. On their own k-mesh, these sums have 0.66 states per eV and atom at the Fermi level.", "The resistivity times λ is 13.6 × 10⁻¹⁶ Ω m² in the ab plane and 137 along c, with a harmonic mean of 19.4.", "The remaining notes are on the crystal's structure and ground state.", "The spin density's absolute value adds up to 0.40 μB per formula unit, and the moments within atomic spheres, without their signs, to 0.08. Before it's relaxed, this state lies 1.5 meV per atom below the one without spin, and 1.4 on a finer k-mesh. Another pattern of the spins is too close in energy to rank, so the pattern is in doubt, and with it the bands near the Fermi level. DFT often gives a metal weak moments that the real one lacks, so this one's may not be real.", "A further run with spin–orbit coupling ended with markedly other moments than the ground state's, which may or may not be the coupling's doing.", "The energy above the hull has no value, since the competing phases weren't searched for spins that no one atom holds, which could lower them too. The crystal's state without spin lies at least 67 meV per atom above the hull, by our list of measured and predicted phases in the same method, and perhaps much more."]}, "run_times": {"this_property": ["r²SCAN single point with band energies, 5 runs (6 atoms, 576 k-points, spin-polarised): from 2.0 min to 5.8 min (both of those: bands at 320 k-points) on 4 vCPUs (Intel Xeon), summing to 19 min.", "BoltzTraP2, band interpolation and Boltzmann transport, 3 runs (6 atoms, 8 bands): from 5 s (156 irreducible k-points) to 7 s (63 irreducible k-points) on 4 vCPUs (Intel Xeon), summing to 18 s.", "Together these used 77 vCPU-minutes."]}}